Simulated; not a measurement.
{"formula": "ZnS", "space_group": "P3m1", "property": "lattice thermal conductivity", "of": {"temperature_K": 300}, "method": {"name": "the phonons' Boltzmann equation with three-phonon, four-phonon and isotope scattering, and wave-like tunnelling between branches, on forces from r²SCAN", "program": "The DFT code, phono3py 4.13 and FourPhonon 1.3, with our own scripts for the force constants", "known_error": "In our test of r²SCAN near 300 K on 44 crystals that are bonded in three dimensions, it lay typically 13% above single crystals' measured values and 50% above polycrystals', and one in ten was off by a factor of 2."}, "notes": ["The conductivity is a mean over directions, for the perfect lattice as it is at 0 K, whether or not that survives to this temperature.", "The force constants were fitted to the forces in 50 randomly displaced supercells, with Born charges found by perturbation theory with r²SCAN.", "The strongest bonds set the cubic forces' share, which says little of a loosely held atom.", "The carriers' medians are weighted by the heat that each mode carries, and that of the free path needn't be the product of the other two. These medians follow whichever modes still carry the heat, so more scattering can raise them.", "Branches are counted from the lowest at each wavevector.", "The phonons' mesh has 243 wavevectors, and a listed mode's share of the heat is that of all its equivalent wavevectors together. The modes nearest Γ also stand for the longer waves that the mesh misses, so their shares, and those of the lowest frequencies, depend on the mesh. The four-phonon rates are sampled at random, so the lifetime and share of a mode that is scattered mostly that way can be far off.", "Tunnelling between branches is in the conductivity, and is left out of the shares of the heat and of the medians.", "Wavevectors q are in the reciprocal axes of the conventional cell.", "The remaining notes are on the crystal's structure and ground state.", "The gap in r²SCAN is typically 20 to 30% too narrow, by our tests."], "caution": "Some of these results are doubtful; see the notes after them.", "structure": {"cell": {"a": 3.809, "c": 43.621}, "sites": [["Zn", "1a", 0, 0, 0], ["Zn", "1a", 0, 0, 0.143], ["Zn", "1a", 0, 0, 0.286], ["Zn", "1a", 0, 0, 0.5715], ["Zn", "1a", 0, 0, 0.7145], ["Zn", "1b", "1/3", "2/3", 0.0714], ["Zn", "1b", "1/3", "2/3", 0.2145], ["Zn", "1b", "1/3", "2/3", 0.4288], ["Zn", "1b", "1/3", "2/3", 0.643], ["Zn", "1b", "1/3", "2/3", 0.8572], ["Zn", "1c", "2/3", "1/3", 0.3573], ["Zn", "1c", "2/3", "1/3", 0.5002], ["Zn", "1c", "2/3", "1/3", 0.7858], ["Zn", "1c", "2/3", "1/3", 0.9287], ["S", "1a", 0, 0, 0.0535], ["S", "1a", 0, 0, 0.1966], ["S", "1a", 0, 0, 0.3395], ["S", "1a", 0, 0, 0.625], ["S", "1a", 0, 0, 0.7679], ["S", "1b", "1/3", "2/3", 0.125], ["S", "1b", "1/3", "2/3", 0.2681], ["S", "1b", "1/3", "2/3", 0.4824], ["S", "1b", "1/3", "2/3", 0.6966], ["S", "1b", "1/3", "2/3", 0.9108], ["S", "1c", "2/3", "1/3", 0.4108], ["S", "1c", "2/3", "1/3", 0.5537], ["S", "1c", "2/3", "1/3", 0.8393], ["S", "1c", "2/3", "1/3", 0.9822]], "relaxed_in": "r²SCAN", "starting_structure": "a calculated one from the Materials Project"}, "values": {"conductivity_W_per_m_K": 26, "conductivity_by_axis_W_per_m_K": null, "isotopically_pure_conductivity_W_per_m_K": 28, "conductivity_in_100_nm_grains_W_per_m_K": 8.8, "frequency_below_which_heat_is_carried_in_100_nm_grains_cm-1": {"50%": 74, "90%": 141}, "percent_of_heat_by_the_lowest_three_branches_in_100_nm_grains": 16, "lattice_thermal_diffusivity_mm2_per_s": 13, "isochoric_heat_capacity_MJ_per_m3_K": 1.91, "heat_carriers": {"median_free_path_nm": 290, "median_speed_km_per_s": 2.5, "median_lifetime_ps": 100, "percent_of_heat_capacity_that_carries_half_the_heat": 1.1}, "frequency_below_which_heat_is_carried_cm-1": {"50%": 61, "90%": 112}, "percent_of_heat_by_frequency_cm-1": {"0 to 40": 29, "40 to 60": 19, "60 to 80": 34, "80 to 100": 7, "100 to 120": 3, "120 to 140": 4, "over 140": 4}, "percent_of_heat_by_branch": {"1": 10, "2": 10, "3": 7, "4": 7, "5": 6, "6": 5, "7 to 84": 56}, "modes_that_carry_the_most_heat": [{"branch": 13, "at": "q = (1/9, 0, 0)", "equivalent_wavevectors": 6, "frequency_cm-1": 62, "speed_km_per_s": 4.5, "lifetime_ps": 96, "percent_of_heat": 4.2}, {"branch": 11, "at": "q = (1/9, 0, 1/3)", "equivalent_wavevectors": 6, "frequency_cm-1": 62, "speed_km_per_s": 3.9, "lifetime_ps": 100, "percent_of_heat": 2.9}, {"branch": 11, "at": "q = (0, 1/9, 1/3)", "equivalent_wavevectors": 6, "frequency_cm-1": 61, "speed_km_per_s": 3.7, "lifetime_ps": 100, "percent_of_heat": 2.6}, {"branch": 2, "at": "q = (1/9, 0, 0)", "equivalent_wavevectors": 6, "frequency_cm-1": 31, "speed_km_per_s": 2.5, "lifetime_ps": 210, "percent_of_heat": 2.6}, {"branch": 2, "at": "q = (0, 1/9, 1/3)", "equivalent_wavevectors": 6, "frequency_cm-1": 32, "speed_km_per_s": 2.5, "lifetime_ps": 200, "percent_of_heat": 2.4}, {"branch": 2, "at": "q = (1/9, 0, 1/3)", "equivalent_wavevectors": 6, "frequency_cm-1": 32, "speed_km_per_s": 2.5, "lifetime_ps": 200, "percent_of_heat": 2.3}, {"branch": 1, "at": "q = (0, 1/9, 1/3)", "equivalent_wavevectors": 6, "frequency_cm-1": 31, "speed_km_per_s": 2.5, "lifetime_ps": 180, "percent_of_heat": 2.2}, {"branch": 1, "at": "q = (1/9, 0, 1/3)", "equivalent_wavevectors": 6, "frequency_cm-1": 31, "speed_km_per_s": 2.5, "lifetime_ps": 180, "percent_of_heat": 2.2}], "heat_capacity_weighted_anharmonic_linewidth_percent_of_frequency": 1.8, "cubic_forces_at_classical_thermal_displacements_percent_of_harmonic": 20, "four_phonon_percent_of_heat_carrying_phonons_scattering": 18, "tunnelling_percent_of_conductivity": 2}, "measured": ["Measured on ZnS (F-43m): thermal conductivity 27 W/(m K) (m-ZnS grade).", "Measured on ZnS (zincblende, F-43m): thermal conductivity 26.4 W/(m K) (273 K, mineral).", "Measured on ZnS (sphalerite, F-43m): thermal conductivity 26.6 W/(m K) (single crystal, 273 K)."], "ground_state": {"method": "r²SCAN", "program": "dft", "energy_above_hull_meV_per_atom": 0, "magnetic_order": "none"}, "notes_on_the_results": {"notes": ["The values by direction aren't settled, since the mesh of phonons is too coarse for them.", "The conductivity would be 24% higher without four-phonon scattering, and 1% lower in the relaxation-time approximation.", "Our own correction for the longest sound waves, which phono3py's mesh samples poorly, gives 3% of the conductivity.", "The grains' walls are taken to scatter every phonon. The conductivity in grains includes 0.44 W/(m K) of tunnelling, which was calculated again with the walls' scattering added to the modes' widths.", "By the fitted force constants, the lowest optical mode at Γ is 20 cm⁻¹, moving the atoms mostly perpendicular to c, with 68% of its kinetic energy on Zn and 32% on S; and the lowest mode of the waves that double the cell, at A, is 10 cm⁻¹, moving the atoms mostly perpendicular to c, with 67% of its kinetic energy on Zn and 33% on S. Under 40 cm⁻¹ the fit can be off by tens of cm⁻¹, and can hide a weak instability. A mode can be low because its atoms are heavy, so these shares needn't show which atom is held most loosely.", "In its harmonic spectrum, by frozen waves, a mode at Γ or on the zone's boundary is too soft, beside the calculation's noise, to be sure of its frequency or that it's real."]}, "run_times": {"this_property": ["Drawing of randomly displaced supercells: 3 s on 4 vCPUs (AMD EPYC).", "r²SCAN single point, 54 runs: from 16 s (84 atoms, 10 k-points) to 80 s (140 atoms, 12 k-points) on 16 vCPUs (AMD EPYC), summing to 33 min.", "r²SCAN DFPT permittivity and Born charges with their ground state (28 atoms, 49 k-points, further k-points of its own for the field's response): 75 s on 16 vCPUs (AMD EPYC).", "phono3py and FourPhonon, phonon Boltzmann transport with three-phonon scattering and randomly sampled four-phonon processes, after a fit of force constants to given forces (28 atoms, 243 three-phonon q-points): 15 min on 16 vCPUs (AMD EPYC).", "Together these used 13 vCPU-hours."]}}